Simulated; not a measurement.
{"formula": "CsRbIrF6", "space_group": "P312", "property": "Mössbauer parameters", "of": {"nucleus": "193Ir"}, "method": {"name": "r²SCAN", "program": "dft", "known_error": "These runs use the DFT code's usual PAW data, as the ground state did."}, "notes": ["The hyperfine field rests on the calculated magnetic order, leaves out its orbital and dipolar parts, which can be as large, and isn't given as a value. It has hardly been tested at this nucleus, and may be several times off.", "Spin–orbit coupling is left out, which can move the gradients at and beside Ir. In our tests it moved some heavy elements' by next to nothing, and Bi's in Bi₂Se₃ by over half.", "The gradients are those of the magnetic state, whose order, uneven filling of the orbitals or slight distortion can give a site a gradient or an asymmetry that the structure's symmetry forbids.", "The gradient at Ir depends on how its open d shell is filled, which spin–orbit coupling, left out here, can change. In our tests on four salts of Fe with nearly degenerate d orbitals, the splittings were mostly 1.6 to 3 times too large.", "The remaining notes are on the crystal's structure and ground state.", "The magnetic orders were compared without spin–orbit coupling, which is strong on Ir, and can change which is lowest.", "r²SCAN can choose the wrong magnetic order, or give one to a crystal that really has none."], "caution": "The crystal's structure or ground state is in some doubt; see the notes after the results.", "structure": {"cell": {"a": 6.514, "c": 5.667}, "sites": [["Cs", "1a", 0, 0, 0], ["Rb", "1d", "1/3", "2/3", 0.5], ["Ir", "1f", "2/3", "1/3", 0.5], ["F", "6l", 0.4206, 0.089, 0.6974]], "relaxed_in": "r²SCAN", "starting_structure": "a calculated one from the Alexandria database"}, "values": {"sites": {"Ir": {"isomer_shift_mm_per_s": -1.69, "quadrupole_splitting_mm_per_s": 7.03, "Vzz_1e21_V_per_m2": 45.6, "asymmetry": 0, "Vzz_axis": "along c", "contact_hyperfine_field_T": null}}}, "ground_state": {"method": "r²SCAN", "program": "dft", "energy_above_hull_meV_per_atom": 70, "magnetic_order": "ferromagnetic", "kind_of_order_is_decided_in_this_method": false}, "notes_on_the_results": {"notes": ["The parameters are for atoms at rest. Velocities are for the γ ray of 73 keV. The splitting has the sign of eQVzz, for the ground level's tabulated quadrupole moment Q of +751 mb (Stone, IAEA, INDC(NDS)-0833, 2021).", "At Ir the calculation gives a contact hyperfine field of −44.9 T, counted as positive along the crystal's net spin moment.", "By Löwdin's projections in the DFT code, Ir's d orbitals hold 6.71 electrons, and dxy + dx²−y² − (dxz + dyz)/2 − dz² is +0.57, with z along the axis of Vzz. These counts move charge from anions to cations, so they compare only between sites with like neighbours, and to about 0.03 electron. A positive imbalance makes Vzz more positive, but uneven p orbitals, which aren't counted, often outweigh it.", "The isomer shift is against Ir metal, from the density at the nucleus by a straight line that is fitted to the measured shifts of 7 sites. So few sites make the known error itself unsure, and five of them are complex ions, which we calculated in salts of our own choice.", "The remaining notes are on the crystal's structure and ground state.", "The magnetic order is undecided, since the lowest states are too close to rank with confidence.", "The gap depends on the order: in r²SCAN and on the same k-points, another state, with opposed spins and no net moment, has a gap that is 0.07 eV wider.", "Without a U, the gap in r²SCAN of a compound with moments on an open d shell can be several times too narrow.", "We don't give the band gap with spin–orbit coupling, which is in doubt."]}, "run_times": {"this_property": ["r²SCAN single point with electric field gradients (9 atoms, 288 k-points, spin-polarised): 46 s on 4 vCPUs (Intel Xeon).", "r²SCAN single point (9 atoms, 288 k-points, spin-polarised): 99 s on 4 vCPUs (Intel Xeon).", "Together these used 9.7 vCPU-minutes."]}}